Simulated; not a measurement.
{"formula": "Cu(C4H4N2)(SCN)", "space_group": "P2_1", "property": "point defect", "of": {"defect": "C vacancy", "site": ["C", "2a", 0.1078, 0.8489, 0.5483]}, "method": {"name": "DD-RSH-CAM supercell at one k-point, with the atoms held where r²SCAN+rVV10 left them after a search in PBEsol, and corrected for its size", "program": "VASP 6.6.1, with our DFT code for the band gap and the permittivities, and pydefect 0.10.1 for the correction"}, "notes": ["Only the nearest neighbours are listed, so longer bonds may be left out.", "The remaining notes are on the crystal's structure and ground state.", "r²SCAN+rVV10 puts Cu's and Ag's filled d levels too high, so such a compound's gap is typically 0.6 to 1.1 eV too narrow, and can close."], "caution": "Some of these results are doubtful; see the notes after them.", "values": {"host_band_gap_eV": 4.13, "stable_charges": [0], "transition_levels": []}, "structure": {"cell": {"a": 3.695, "b": 10.457, "c": 8.198, "beta": 98.17}, "sites": [["Cu", "2a", 0.2016, 0, 0.0967], ["C", "2a", 0.1078, 0.8489, 0.5483], ["C", "2a", 0.194, 0.7192, 0.5462], ["C", "2a", 0.2881, 0.2895, 0.0848], ["C", "2a", 0.3052, 0.6728, 0.404], ["C", "2a", 0.3201, 0.7581, 0.2753], ["N", "2a", 0.1264, 0.928, 0.4229], ["N", "2a", 0.2335, 0.8818, 0.2854], ["N", "2a", 0.2443, 0.1789, 0.097], ["H", "2a", 0.019, 0.893, 0.6557], ["H", "2a", 0.1707, 0.6583, 0.6508], ["H", "2a", 0.3812, 0.5738, 0.3914], ["H", "2a", 0.403, 0.7285, 0.1595], ["S", "2a", 0.3452, 0.4447, 0.0697]], "relaxed_in": "r²SCAN+rVV10", "starting_structure": "a measured one from the Crystallography Open Database"}, "ground_state": {"method": "r²SCAN+rVV10", "program": "our DFT code", "energy_above_hull_meV_per_atom": 309, "magnetic_order": "none"}, "notes_on_the_results": {"notes": ["Charges from +2 to −2 were calculated, in a supercell of 84 atoms whose images lie 9.5 Å apart. There, at one mean-value k-point, away from Γ, VASP relaxed 16 defect structures with PBEsol, and then, with r²SCAN+rVV10, the best at each charge that the defect held. A relaxation stops, often at its first step in the second functional, once it is predicted to gain under 4 meV more in the first or 8 meV in the second, and that gain is counted. One that runs out of steps may have up to 50 meV left. The size correction (after Kumagai and Oba) uses a static permittivity of 4.2 to 5.2 by axis. Of two sites it is on the one that is lowest at a charge of 0, by 0.30 eV in PBEsol. Its other charges were started only there, and on another site its levels may differ. Of the five sites that C has, only three were calculated.", "VASP then ran DD-RSH-CAM on three of the defect's structures and on the perfect cell, with the atoms held. Those are the states that were stable in r²SCAN or might become so, and the hybrid hasn't tested any other charge. The valence-band top is the perfect cell's highest level, moved by r²SCAN's step from its k-point to the true top, and the gap of 4.1 eV is DD-RSH-CAM's by our DFT code. DD-RSH-CAM's share of exact exchange falls from 100% at short range to 26% at long range, which is the inverse of the crystal's electronic permittivity, and is half way between at 0.4 Å. In our tests DD-RSH-CAM gives Cu₂O its measured gap, but makes those of CuCl, CuBr and CuI 0.5 to 0.8 eV too wide.", "The defect is neutral at every Fermi level, with no level found in the gap. No positive state was found to be stable in the gap. No negative state was found to be stable in the gap (though −2 misses by under 0.01 eV).", "Counting from the valence-band top, the study from r²SCAN+rVV10's energies, in HSE06's gap of 2.5 eV, has no level in the gap.", "At a charge of 0, one H atom nearby moves 2.2 Å, into the empty site, and then has 1 N at 1.01 Å, while 2 other H atoms move 1.1 to 1.9 Å towards the site, and 3 atoms have between them formed 1 H–N bond of 1.01 Å and 1 C–N bond of 1.35 Å.", "At a charge of −2, DD-RSH-CAM leaves a force of 1.8 eV/Å, net of any in the perfect cell, on an atom of a localised state that misses being stable by 0.00 eV, so that state might gain up to some tenths of an eV by relaxing.", "At a charge of −2 at least one starting structure didn't settle, or rearranged the whole cell, and is left out. It didn't settle on every site, so a lower one may have been missed.", "The remaining notes are on the crystal's structure and ground state.", "Its volume ends 7% smaller than in the measured structure from which it began. The calculation leaves out thermal and zero-point expansion."], "on_the_method": {"known_error": "This sort of defect wasn't checked systematically, but donors' levels deeper than 0.1 eV were 0.4 eV from measured ones on average, and anion vacancies' 0.2 eV."}}, "run_times": {"this_property": ["Our DFT code, r²SCAN DFPT permittivity and Born charges with their ground state (28 atoms, 72 k-points, further k-points of its own for the field's response): 20 s on 16 vCPUs (AMD EPYC).", "Our DFT code, RPA@r²SCAN dielectric matrix at one q-point with its ground state (28 atoms, 3 k-points, 1,308 empty bands, 150 eV screening cutoff): 28 s on 16 vCPUs (AMD EPYC).", "Our DFT code, DD-RSH-CAM single point (28 atoms, 56 k-points): 2.7 min on 16 vCPUs (AMD EPYC).", "Our DFT code, DD-RSH-CAM's screened stand-in single point with band energies (28 atoms, 56 k-points, bands at 2 k-points): 5.8 min on 16 vCPUs (AMD EPYC).", "Our DFT code, r²SCAN single point (28 atoms, 36 k-points): 20 s on 4 vCPUs (AMD EPYC).", "Our DFT code, r²SCAN single point (28 atoms, 120 k-points): 16 s on 16 vCPUs (AMD EPYC).", "Our DFT code, r²SCAN single point with band energies, 2 runs (28 atoms, 36 k-points): 10 s (bands at 24 k-points) and 17 s (bands at 98 k-points) on 16 vCPUs (AMD EPYC).", "Our DFT code, r²SCAN single point with band energies (28 atoms, 36 k-points, bands at 10 k-points): 22 s on 4 vCPUs (AMD EPYC).", "Our DFT code, HSE06 single point with band energies (28 atoms, 56 k-points, bands at 3 k-points): 4.8 min on 16 vCPUs (AMD EPYC).", "Our DFT code, r²SCAN single point with band energies (28 atoms, 72 k-points, bands at 4 k-points): 9 s on 16 vCPUs (AMD EPYC).", "Our DFT code, r²SCAN DFPT Γ-point phonons, permittivity and Born charges with their ground state (28 atoms, 72 k-points, further k-points of its own for the field's response): 1.8 min on 16 vCPUs (AMD EPYC).", "pydefect, finite-size charge corrections, 19 runs: 2 to 3 s each on 4 vCPUs, summing to 48 s.", "Its runs, timed or not, include those on the perfect crystal, and the semilocal search for the defect's structures."]}}